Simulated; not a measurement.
{"formula": "SrMg2Rh", "space_group": "Cmcm", "property": "Bader charges", "method": {"name": "r²SCAN, with Bader's analysis of the density", "program": "our DFT code", "known_error": "In our tests on over 100 crystals, our DFT code's and VASP's mean charges of an element differed by 0.01 e in the median, and by about 0.3 e at most, in perchlorates, where our DFT code's match a calculation with all the electrons."}, "notes": ["A Bader charge is not an oxidation state: in a salt it's usually smaller, and in an alloy it also counts how the atoms share the space.", "Our own script averages the atoms' charges, and gives any maximum of the density on a bond between two like atoms of a non-metal or metalloid to those atoms.", "Electrons between the atoms, as in an electride, count as an atom's unless the density has a maximum there."], "structure": {"cell": {"a": 4.334, "b": 11.247, "c": 8.034}, "sites": [["Sr", "4c", 0, 0.0522, 0.25], ["Mg", "8f", 0, 0.3283, 0.0632], ["Rh", "4c", 0, 0.7699, 0.25]], "relaxed_in": "r²SCAN", "starting_structure": "a calculated one from the Open Quantum Materials Database"}, "values": {"mean_charges_e": {"Sr": 1.25, "Mg": 1.08, "Rh": -3.4}, "mean_basin_volumes_Å3": {"Sr": 22.1, "Mg": 13.5, "Rh": 48.8}}, "ground_state": {"method": "r²SCAN", "program": "our DFT code", "energy_above_hull_meV_per_atom": 0, "magnetic_order": "none"}, "run_times": {"this_property": ["Our DFT code, r²SCAN single point with Bader charges (8 atoms, 432 k-points): 26 s on 4 vCPUs (AMD EPYC)."]}}